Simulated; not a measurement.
{"formula": "CuV2O6", "space_group": "C2/m", "property": "electric field gradients and quadrupole couplings", "method": {"name": "r²SCAN", "program": "dft", "known_error": "In our tests on 74 crystals, none a known magnet or with a U, 83 quadrupole couplings lay typically 10% from the measured ones, but small ones can be far off, and in four salts with nearly degenerate d orbitals Fe's Mössbauer splittings were mostly 1.6 to 3 times too large."}, "notes": ["The gradients are for atoms at rest. Vzz is the tensor's principal value of largest size. A coupling is the size of eQVzz/h, for the isotope's tabulated quadrupole moment Q (Stone, IAEA, INDC(NDS)-0833, 2021). A site's number counts its element's sites in the structure's order.", "The gradients are those of the magnetic state, whose order, uneven filling of the orbitals or slight distortion can give a site a gradient or an asymmetry that the structure's symmetry forbids. Where it makes a site's atoms differ, the largest is given. An NQR line leaves out the hyperfine field of that order, which would split it.", "The remaining notes are on the crystal's structure and ground state.", "r²SCAN can choose the wrong magnetic order, or give one to a crystal that really has none."], "caution": "Some of these results are doubtful; see the notes after them.", "structure": {"cell": {"a": 9.199, "b": 3.502, "c": 6.507, "beta": 109.02}, "sites": [["Cu", "2a", 0, 0, 0], ["V", "4i", 0.1986, 0, 0.6646], ["O", "4i", 0.0372, 0, 0.7337], ["O", "4i", 0.3033, 0, 0.4278], ["O", "4i", 0.3464, 0, 0.892]], "relaxed_in": "r²SCAN", "starting_structure": "a calculated one from the Open Quantum Materials Database"}, "values": {"sites": {"Cu": {"Vzz_1e21_V_per_m2": 14.5, "asymmetry": 0.42, "Vzz_axis": "towards a neighbouring O", "isotope": "63Cu", "quadrupole_coupling_size_MHz": 77.0, "highest_NQR_line_MHz": 39.6}, "V": {"Vzz_1e21_V_per_m2": 4.89, "asymmetry": 0.41, "isotope": "51V", "quadrupole_coupling_size_MHz": 6.15, "highest_NQR_line_MHz": 1.3}, "O1": {"Vzz_1e21_V_per_m2": 3.91, "asymmetry": 0.85, "isotope": "17O", "quadrupole_coupling_size_MHz": 2.42, "highest_NQR_line_MHz": 0.656}, "O2": {"Vzz_1e21_V_per_m2": 4.85, "asymmetry": 0.56, "isotope": "17O", "quadrupole_coupling_size_MHz": 3.0, "highest_NQR_line_MHz": 0.854}, "O3": {"Vzz_1e21_V_per_m2": -3.61, "asymmetry": 0.46, "isotope": "17O", "quadrupole_coupling_size_MHz": 2.23, "highest_NQR_line_MHz": 0.645}}}, "ground_state": {"method": "r²SCAN", "program": "dft", "energy_above_hull_meV_per_atom": 8, "magnetic_order": "antiferromagnetic"}, "notes_on_the_results": {"notes": ["By Löwdin's projections, Cu's d orbitals hold 9.22 electrons, and dxy + dx²−y² − (dxz + dyz)/2 − dz² is +0.62, with z along the axis of Vzz. These counts move charge from anions to cations, so they compare only between sites with like neighbours, and to about 0.03 electron. A positive imbalance makes Vzz more positive, but uneven p orbitals, which aren't counted, often outweigh it.", "Where the asymmetry is near 1, Vzz's sign and axis say little.", "The remaining notes are on the crystal's structure and ground state.", "The crystal lies 8 meV per atom above another structure of this formula, one from the Materials Project in space group P-1.", "Without a U, the gap in r²SCAN of a compound with moments on an open d shell can be several times too narrow."]}, "run_times": {"this_property": ["r²SCAN single point with electric field gradients (18 atoms, 225 k-points, spin-polarised): 24 s on 16 vCPUs (AMD EPYC).", "r²SCAN single point (18 atoms, 225 k-points, spin-polarised): 32 s on 16 vCPUs (AMD EPYC).", "Together these used 15 vCPU-minutes."]}}